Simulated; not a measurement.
{"material": "amorphous B₆₁C₃₁N₈ at 1.539 g/cm³", "nominal_atomic_percent": {"B": 61.0, "C": 31.0, "N": 8.0}, "how_its_cells_were_made": "Learned potentials (NEPs) cooled 6 melts of about 100 atoms (starting temperature 2900 to 3600 K) at 7 to 27 K/ps, at the stated density. Of several coolings of each, the amorphous one of lowest energy was annealed by the learned potential PET-MAD. The amorphous ones were 6 from NEP89. VASP, in r²SCAN+rVV10 without spin, then relaxed each glass's atoms at 0 K. Springs hindered gas molecules from forming while it was hot. The density is an input. So fast a quench leaves far more dangling bonds than a real film has, and the composition may really crystallise or unmix.", "remarks": ["Some of these results are doubtful; see the notes after them."], "cell": "Number 1 of 3. One cell's values scatter about the glass's.", "atoms_in_the_cell": {"B": 60, "C": 31, "N": 8}, "structure": {"method": "A learned potential's quench, last relaxed in r²SCAN+rVV10 by our DFT code.", "cubic_cell_side_angstrom": 10.693, "positions_angstrom": {"B": [[9.2, 9.87, 1.82], [1.51, 7.85, 3.19], [6.12, 10.22, 2.52], [9.82, 1.78, 10.27], [6.42, 2.06, 1.49], [8.85, 2.42, 7.4], [4.59, 6.31, 10.33], [10.18, 9.23, 7.26], [2.29, 7.34, 9.21], [8.91, 0.78, 7.1], [9.53, 7.61, 5.62], [2.08, 4.96, 3.96], [0.44, 5.59, 9.34], [0.01, 6.12, 7.59], [0.12, 9.38, 1.81], [3.65, 3.46, 5.38], [9.78, 7.08, 1.62], [7.36, 1.73, 6.65], [1.96, 9.26, 6.63], [2.67, 5.03, 10.57], [7.3, 0.04, 6.78], [8.43, 8.34, 6.68], [3.47, 9.13, 7.77], [0.29, 1.16, 0.59], [6.33, 7.79, 0.65], [4.19, 1.12, 2.41], [0.75, 8.06, 7.16], [0.46, 1.27, 9.42], [3.88, 2.94, 1.49], [1.26, 10.39, 2.69], [2.18, 10.0, 5.04], [7.38, 9.25, 7.82], [3.35, 9.51, 2.53], [8.68, 3.25, 0.9], [8.9, 8.78, 8.31], [8.26, 7.72, 9.34], [2.05, 0.5, 7.32], [0.91, 0.12, 6.08], [0.7, 3.58, 2.14], [1.14, 6.64, 5.18], [5.14, 3.07, 6.08], [9.74, 8.47, 2.89], [5.46, 7.89, 3.9], [8.49, 8.35, 1.68], [9.68, 3.6, 8.08], [5.93, 9.85, 7.32], [1.47, 1.29, 2.17], [9.24, 9.58, 5.49], [3.91, 8.51, 10.55], [7.7, 8.87, 4.47], [9.7, 1.84, 8.64], [3.34, 10.24, 6.36], [9.1, 7.78, 0.15], [3.55, 6.2, 4.52], [2.17, 9.97, 9.56], [9.44, 1.73, 1.29], [7.6, 5.79, 0.57], [10.01, 7.91, 9.37], [2.41, 1.01, 5.67], [2.33, 2.66, 3.66]], "C": [[0.7, 7.22, 8.77], [3.17, 6.21, 9.74], [0.11, 6.79, 6.17], [8.47, 0.51, 1.77], [0.2, 2.11, 1.94], [7.1, 0.67, 1.95], [9.01, 5.74, 1.27], [3.89, 4.22, 0.58], [4.63, 10.35, 2.61], [7.12, 3.33, 0.91], [7.0, 8.3, 1.97], [2.87, 1.95, 2.4], [1.57, 0.46, 8.74], [2.02, 6.58, 4.03], [3.09, 8.75, 9.17], [10.24, 4.92, 8.32], [0.99, 10.51, 1.1], [3.12, 9.21, 1.01], [0.36, 7.84, 2.15], [0.34, 4.45, 0.92], [9.58, 4.52, 0.96], [10.05, 10.6, 6.35], [9.26, 8.46, 4.34], [7.53, 7.16, 10.47], [2.07, 9.37, 3.56], [5.1, 4.91, 0.31], [1.12, 4.98, 10.63], [2.09, 9.91, 0.4], [6.52, 4.6, 0.62], [7.67, 9.47, 5.9], [6.6, 8.73, 3.33]], "N": [[4.57, 9.73, 7.05], [2.76, 2.35, 5.05], [4.66, 7.0, 4.36], [1.48, 3.84, 3.34], [5.06, 7.64, 0.02], [3.28, 4.76, 4.8], [5.03, 2.14, 1.8], [6.28, 2.56, 6.37]]}}, "density": {"method": "It's an input.", "g_per_cm3": 1.54}, "pressure": {"method": "The static pressure at that density, in r²SCAN+rVV10 by our DFT code.", "known_error": "It was within 1.5 GPa of VASP's in 19 films. It depends on the quench, and isn't a prediction of a deposited film's stress.", "gpa": -3.5}, "thermal_conductivity": {"method": "Calculated by the harmonic theory of Allen and Feldman, in r²SCAN+rVV10 without spin, by our plane-wave PAW DFT code. That relaxed the cell's atoms again at its volume, to 0.003 eV/Å, and found its force constants by perturbation theory, at 500 eV and the k-point (¼, ¼, ¼). They were interpolated to 4×4×4 wavevectors. The long-ranged forces of the Born charges are left out in this cell, where the filled and empty levels at that k-point, which may be a defect's, lie within 0.5 eV, and the levels there are smeared by 0.05 eV. A mode's diffusivity sums its couplings to the others by the heat flux, and we gave that sum's delta function a Gaussian's standard deviation of 2.1 meV, which is four spacings of the lower half of the modes. The modes have Bose–Einstein statistics, and the structure is frozen at every temperature. Anharmonicity, the long free paths of sound waves, any electrons' heat and a film's interfaces are left out.", "known_error": "It failed its check, and can read far too low. For 17 films of silicon nitride, silicon and carbon at room temperature, it gave a median 0.7 of the measured value, and 0.4 to 1.0 for eight in ten. It told them apart no better than one constant does. Hydrogenated silicon came out at a third of the measured value, and a bulk diamond-like carbon at under a tenth. Three carbon films read 0.8 to 1.5 at room temperature, and 0.4 to 0.9 at 100 K.", "cautions": ["Some of these results are doubtful; see the notes after them."], "at_300_k_w_per_m_k": 1.21, "along_x_y_and_z_at_300_k_w_per_m_k": [1.55, 1.19, 0.901], "by_temperature_w_per_m_k": {"100 K": 0.415, "150 K": 0.665, "200 K": 0.888, "250 K": 1.07, "300 K": 1.21, "400 K": 1.41, "500 K": 1.54, "600 K": 1.61}, "notes_on_the_results": {"cautions": ["In this cell, some interpolated modes away from Γ are imaginary, and are left out.", "In this cell, halving or doubling the Gaussian changes the value at 100 K by 18%."]}}, "notes_on_the_results": {"remarks": ["At this density 3 of the 6 melts ended with a large hole, or with no network that runs through the cell in all three directions, and are left out.", "The cells that count have small voids, as 5% of their volume lies over 2.5 Å from any atom."]}, "run_times": ["r²SCAN+rVV10 relaxation, perturbation theory and Allen–Feldman sums in our DFT code (99 atoms): 401 s on 16 vCPUs (AMD EPYC)."]}